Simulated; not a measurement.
{"formula": "MgRh2Al2", "space_group": "P4/mbm", "property": "plasma frequency and Fermi velocity", "method": {"name": "r²SCAN", "program": "The DFT code and BoltzTraP2 26.3.1", "known_error": "In our tests on 28 metals, its plasma frequencies missed the measured ones by 13% in the median and were mostly too high, most of all in the magnets Fe and FeSn, at 1.7 and 2.6 times the measured."}, "notes": ["BoltzTraP2 interpolated the bands from 345 irreducible k-points. The sums over the Fermi surface are at 300 K, without spin–orbit coupling. The plasma frequency is Drude's, unscreened. All electrons are taken to have one mean free path λ, which isn't calculated. Correlations that make electrons heavier are left out."], "structure": {"cell": {"a": 7.161, "c": 2.876}, "sites": [["Mg", "2a", 0, 0, 0], ["Rh", "4h", 0.1628, 0.6628, 0.5], ["Al", "4g", 0.3676, 0.8676, 0]], "relaxed_in": "r²SCAN", "starting_structure": "a calculated one from the Alexandria database"}, "values": {"plasma_frequency_eV": 5.29, "rms_fermi_velocity_1e5_m_per_s": 7.43, "resistivity_times_mean_free_path_1e-16_ohm_m2": 13.5, "lowest_plasma_frequency_eV": 4.38, "highest_plasma_frequency_eV": 5.7, "resistivity_times_mean_free_path_along_best_axis_1e-16_ohm_m2": 12.2, "resistivity_times_mean_free_path_along_worst_axis_1e-16_ohm_m2": 17.5}, "ground_state": {"method": "r²SCAN", "program": "dft", "energy_above_hull_meV_per_atom": 69, "magnetic_order": "none"}, "notes_on_the_results": {"notes": ["The plasma frequency is 5.70 eV in the ab plane and 4.38 along c, with a root mean square of 5.29. On their own k-mesh, these sums have 0.29 states per eV and atom at the Fermi level.", "The resistivity times λ is 12.2 × 10⁻¹⁶ Ω m² in the ab plane and 17.5 along c, with a harmonic mean of 13.5."]}, "run_times": {"this_property": ["r²SCAN single point with band energies (10 atoms, 288 k-points, bands at 66 k-points): 15 s on 4 vCPUs (AMD EPYC).", "r²SCAN single point with band energies, 4 runs (10 atoms, 288 k-points): from 9 s (bands at 345 k-points) to 11 s (bands at 320 k-points) on 16 vCPUs (AMD EPYC), summing to 40 s.", "BoltzTraP2, band interpolation and Boltzmann transport, 3 runs (10 atoms, 5 bands): from 9 s (345 irreducible k-points) to 10 s (150 irreducible k-points) on 4 vCPUs (AMD EPYC), summing to 29 s.", "Together these used 14 vCPU-minutes."]}}